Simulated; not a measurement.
{"step": "Ir(C2H4)2(acac)* → Ir(CH3C(O)CC(CH3)O)(C2H4)2* + H*", "covered_by": "acac*, 3 in the cell, or 1.6 a nm²", "abbreviations": {"acac": "acetylacetonate, C5H7O2"}, "face": "Ir(211)", "about": "Part of a network of reactions for the thermal atomic layer deposition of Ir on itself. The slab was cut from the crystal at rev-vdW-DF2's lattice (a = 3.859 Å), and is 8.5 Å thick, with its lowest 50% of atoms held. It has (111) terraces three atoms wide, between (100) steps. In rev-vdW-DF2's tests of this slab with Cl, CO and an adatom, a finer k-mesh than the energies' moved an energy of adsorption by up to 0.008 eV (0.4%), a wider cell (where the site was the same) by 0.009 eV (0.5%), and more held layers by 0.02 eV (1.2%), where the percentages are of those energies' mean size.", "method": "Plane-wave PAW DFT in our DFT code. rev-vdW-DF2 made the structures and vibrations, from starts that learned potentials proposed, and r²SCAN+rVV10, optB88-vdW and RPBE are single points on those structures. optB88-vdW is close kin to rev-vdW-DF2, so their agreement shows little. RPBE has no dispersion, so it binds large fragments too weakly, to the slab and to each other. A star marks what is adsorbed. Energies are electronic, with no zero-point energy unless they say so. PET-MAD ran with D3 dispersion. The slab is Ir120, with its lowest 60 atoms held, in a cell of 1.82 nm² by 27.5 Å, with a dipole correction. Its k-mesh is 2×2 shifted for structures and 2×2 shifted for energies, which are extrapolated from a Gaussian smearing of 0.2 eV. Each energy had a search for lower electronic states. rev-vdW-DF2's also tested for a magnet, and the other methods have spin only where it found one. In a bond or a structure the slab's atoms are marked (s) and the layer's (l), and z is from the slab's highest atom under the layer alone. Atoms count as bonded within 1.22 times the sum of their covalent radii plus 0.1 Å, and hollows of different stacking aren't told apart. Wavenumbers are with the slab held still, so by the reduced mass the stretch of a bond to one of its atoms is too low, by up to about half where that atom is much the lighter. The layer is held still too, so the stretch of a heavy atom's bond to one of its light atoms can be several times too low. The layer's copies are spectators, and whatever the equation names is added to them. Every structure has that same count, which stay whole on the slab but are arranged anew, and its energy is taken against the layer alone, as its own search arranged it, which needn't be the lowest way. What is added can squeeze the spectators into the rest of a small cell, which can cost more than on a wide face at this coverage. Only a metal atom that is added, bare or in a complex, may bond to spectators, and not if one of its ligands is their like. Any other bond to one counts as another species, and so as another step. Whether such a layer would form, or last at a process's temperature, isn't tested here. Each reactant and product is at its lowest found, in a cell of its own with the whole layer. But Ir(C2H4)2(acac)* was sought by landing the free molecule, so a lower form may lie behind a barrier. A path may pass through such a form, and the values still count from the given one.", "the_layer_alone_in_rev-vdW-DF2": {"copies_by_their_bonds": {"C to 1 Ir (×2); O to 1 Ir (×2)": 2, "C to 1 Ir (×3); O to 1 Ir (×2)": 1}}, "search": "The learned potential PET-MAD began 18 scans and 40 guesses with the bonds half made, tried tops in 64 further arrangements of the spectators, and refined the lowest. DFT tried 2 of its lowest paths, and a lower one may exist. Moves between sites, of the spectators too, are taken to be faster than the step.", "known_errors": ["Against 15 barriers of small molecules on Ru, Rh, Ir and NiAl, derived from measurements (three are those of functionals that match molecular beams, one of them RPBE), the mean absolute error was 0.41 eV (46% of the mean size) in rev-vdW-DF2, 0.50 (55%) in r²SCAN+rVV10, 0.35 (39%) in optB88-vdW and 0.16 (18%) in RPBE. On average rev-vdW-DF2 put the 7 from the gas 0.56 eV (77%) too low, the 5 splittings on the surface 0.29 eV (31%) too low and the 3 recombinations 0.28 eV (22%) too high. In rev-vdW-DF2, 29 differences between them of over 0.2 eV (0.87 on average) were 58% off, and 86% had the right sign. So rev-vdW-DF2 missed our pass mark (0.2 eV and 25%, with differences under 50% off and 85% right in sign). RPBE met it. Trends between faces are barely tested. No measured case had a halogen, a precursor or a large ligand, or was on Mo or a silicide.", "In all 26 whole reactions that were checked against tabulated enthalpies (of metal halides, carbonyls and RuO₄), all four methods put the way from the gaseous precursor to the film too far uphill, by a mean 1.6 to 1.9 eV a molecule (47% to 57% of the mean size). Their spread doesn't show this error, and how it's shared among the steps is unknown.", "That check is of clean faces. Among spectators only two values were checked, water's binding among O on Ru and CO's barrier to burning among O on Rh (with 0.44 of a layer, against the measured 0.5), and the mean absolute error was 0.18 eV (20% of the mean size) in rev-vdW-DF2, 0.33 (37%) in r²SCAN+rVV10, 0.18 (21%) in optB88-vdW and 0.27 (30%) in RPBE. These are too few for a pass.", "A lower arrangement may exist. A fragment that is no step's reactant has seldom had such a start.", "Of 161 random states and tops on covered faces, a search twice as long from another seed found one lower by over 0.1 eV for 29 (18%), by 1.12 eV at most, and only a higher one for 25. It found one for 1 of the 2 that had none.", "In 14 random cases with no spin in the narrower cells, VASP's r²SCAN+rVV10 gave the saddles' heights over their two ends within 0.008 eV of this program's on average (1.0% of their mean size), and 0.04 eV at worst."], "outcome": "The top is a saddle that was converged on DFT's forces, with a negative curvature along its mode. DFT relaxations from its two sides gave the structures before and after it. Those could stop at 0.05 eV/Å, so either may be a shelf and no true minimum.", "top_above_the_reactants_eV": {"covered": {"rev-vdW-DF2": 0.9, "r²SCAN+rVV10": 0.75, "optB88-vdW": 1.09, "RPBE": 1.31, "range": "0.56 eV, 55% of their mean size (0.34 eV without RPBE)"}, "clean": {"rev-vdW-DF2": 0.83, "r²SCAN+rVV10": 0.93, "optB88-vdW": 0.8, "RPBE": 0.57}}, "top_above_the_free_molecule_eV": {"covered": {"rev-vdW-DF2": -1.42, "r²SCAN+rVV10": -1.99, "optB88-vdW": -1.51, "RPBE": 1.58, "range": "3.57 eV, 220% of their mean size (0.57 eV without RPBE)", "signs": "differ, but only by RPBE's"}, "clean": {"rev-vdW-DF2": -2.37, "r²SCAN+rVV10": -2.98, "optB88-vdW": -2.3, "RPBE": 0.11}}, "rise_of_the_top_from_the_clean_face_eV": {"rev-vdW-DF2": 0.95, "r²SCAN+rVV10": 1.0, "optB88-vdW": 0.79, "RPBE": 1.47, "range": "0.68 eV, 65% of their mean size (0.21 eV without RPBE)", "signs": "agree"}, "entrance": "PET-MAD pressed the molecule through the layer onto the slab and lifted it off in several ways, and DFT relaxed only the highest point of the lowest one or two, with the height of its centre held and springs that keep its bonds from stretching far, which can raise it. A point whose layer then moved by over 0.8 Å is passed over, so the easiest way in may be lower. It lay 4.2 Å from the slab, and at -0.35 eV against the free molecule in rev-vdW-DF2. So no clear barrier over the gas was seen, but the potential may hide one further in. The layer moved by up to 0.7 Å in that relaxation, so a point further in may lie higher.", "rates": {"about": "By transition-state theory, at kT/h over the highest in free energy of the top and the two sides, with no tunnelling, diffusion or count of equivalent paths. Where two fragments meet, a constant is per site, and is to be multiplied by both coverages. The adsorbate's atoms vibrate harmonically on a rigid slab, with imaginary modes and those under 50 cm⁻¹ raised to that, which understates the entropy of what is loosely bound. They leave out the layer's own vibrations and the entropy of its arrangements. The products apart have no energy here, so no rise to them is counted.", "°C": [200, 300, 400], "forward": {"rev-vdW-DF2_zero_point_change_to_the_top_eV": -0.17, "rev-vdW-DF2_prefactor_over_the_top_at_300_°C_per_s": "4.6e+11", "log10_rate_constant_per_s": {"rev-vdW-DF2": [3.9, 5.3, 6.3], "r²SCAN+rVV10": [5.5, 6.6, 7.4], "optB88-vdW": [1.9, 3.6, 4.9], "RPBE": [-0.5, 1.6, 3.2], "range": [6.0, 5.0, 4.2], "range_without_RPBE": [3.6, 3.0, 2.5]}}, "from_the_gas": {"about": "Of an ideal gas that is trapped at every collision, and then either leaves or takes this step, on 15 sites a nm². It assumes a free way to where the path begins, which may be a ready hole in the layer, so the real chance may be orders of magnitude lower.", "collisions_per_site_and_s_at_10_Pa": [4300.0, 3900.0, 3600.0], "log10_chance_per_collision_if_the_way_in_is_free": {"rev-vdW-DF2": [0.0, 0.0, 0.0], "r²SCAN+rVV10": [0.0, 0.0, 0.0], "optB88-vdW": [0.0, 0.0, 0.0], "RPBE": [-22.7, -19.9, -17.8], "range": [22.7, 19.9, 17.8], "range_without_RPBE": [0.0, 0.0, 0.0]}}}, "in_rev-vdW-DF2": {"apart": {"Ir(C2H4)2(acac)*": "Ir to 2 Ir", "H*": "H to 2 Ir"}, "along_the_path": {"before": {"eV_against_the_top_on_the_structures_mesh": -0.21, "parting_C20–H21_Å": 1.15, "bonded": "Ir to 1 Ir; C to 2 Ir; H to 1 Ir; C to 1 Ir"}, "top": {"eV_against_the_top_on_the_structures_mesh": 0.0, "parting_C20–H21_Å": 1.53, "bonded": "Ir to 1 Ir; C to 2 Ir; H to 1 Ir; C to 1 Ir"}, "after": {"eV_against_the_top_on_the_structures_mesh": -0.53, "parting_C20–H21_Å": 2.86, "bonded": "Ir to 1 Ir; C to 2 Ir; H to 2 Ir; C to 1 Ir"}}, "at_the_top": {"bonds_to_the_slab_Å": {"Ir1–Ir(s)": [2.76], "C20–Ir(s)": [2.12, 2.15], "H21–Ir(s)": [1.65], "C22–Ir(s)": [2.21]}, "own_bonds_Å": {"Ir1–C2": 2.13, "Ir1–C5": 2.18, "C2–C5": 1.41, "Ir1–C8": 2.11, "Ir1–C11": 2.12, "C8–C11": 1.44, "C14–C18": 1.5, "Ir1–O19": 2.16, "C18–O19": 1.27, "C18–C20": 1.46, "C20–C22": 1.5, "C22–C23": 1.51, "Ir1–O27": 2.04, "C22–O27": 1.32}, "bader_charge_e": -0.12, "bader_charges_e": {"Ir1": 0.75, "C2": -0.08, "C5": -0.11, "C8": -0.08, "C11": -0.11, "C14": 0.0, "C18": 0.82, "O19": -1.09, "C20": -0.25, "C22": 0.61, "C23": 0.01, "O27": -1.04}, "work_function_eV": {"the_layer_alone": 4.23, "with_it": 3.75}, "wavenumbers_cm-1": "808i 46 54 66 81 94 113 129 148 149 164 176 193 207 215 227 233 272 296 324 342 391 429 456 472 479 501 526 586 594 603 656 748 784 803 815 818 901 907 909 947 980 983 985 993 1006 1008 1012 1157 1161 1188 1191 1216 1223 1267 1327 1329 1394 1396 1401 1408 1411 1416 1459 1462 1470 1944 2895 2930 2972 2992 2998 3012 3014 3018 3037 3049 3073 3090 3103 3154", "to_the_nearest_spectators_Å": ["H6–H(l) 1.99", "H13–O(l) 2.18", "H15–H(l) 2.57"], "structure_Å": "Ir1 0.00 0.00 2.54; C2 -1.40 -1.21 3.59; H3 -0.92 -2.00 4.18; H4 -2.06 -0.54 4.16; C5 -1.62 -1.43 2.21; H6 -2.45 -0.95 1.70; H7 -1.30 -2.38 1.77; C8 1.28 -0.64 4.09; H9 0.80 -1.15 4.92; H10 1.90 0.22 4.39; C11 1.59 -1.35 2.88; H12 2.50 -1.09 2.32; H13 1.33 -2.40 2.82; C14 -2.42 3.70 2.78; H15 -3.29 3.50 2.14; H16 -2.72 3.54 3.83; H17 -2.11 4.74 2.61; C18 -1.33 2.72 2.43; O19 -1.46 1.55 2.91; C20 -0.19 3.10 1.62; H21 -0.05 4.62 1.65; C22 1.18 2.57 1.88; C23 2.34 3.53 2.00; H24 2.39 3.86 3.06; H25 3.28 3.01 1.75; H26 2.24 4.40 1.34; O27 1.40 1.48 2.61; Ir(s) 0.74 -0.80 0.00; Ir(s) 0.29 1.83 -0.01; Ir(s) -0.35 4.54 0.02; H(l) -3.67 0.60 1.95; O(l) 0.22 -4.01 1.85; H(l) -4.50 5.73 1.71"}}, "notes": ["In RPBE the reactant lies above the free molecule at this structure, so barriers and rates from that state mean little there."], "doubts": ["Some of these results are doubtful; see the notes after them."], "notes_on_the_results": {"doubts": ["On PET-MAD 16 of 112 starts of Ir(C2H4)2(acac)* on the clean face broke up, so it may split as it lands. Its state is only the lowest that stayed whole."]}, "run_times": ["a search for a fragment's layers with the learned potential PET-MAD (260 atoms): 10,130 s on 16 vCPUs (AMD EPYC).", "anneals by molecular dynamics, and relaxations with a learned potential, and not DFT (162 atoms): 131 s on one shared H100.", "relaxations with a learned potential, and not DFT (162 atoms): 2 s on one shared H100.", "rev-vdW-DF2 relaxation of a slab in our DFT code, 5 runs (162 atoms): 926 to 2,060 s each on 16 vCPUs (AMD EPYC, Intel Xeon).", "rev-vdW-DF2 single point on a slab in our DFT code, with a search for lower electronic states, 4 runs (162 to 189 atoms): 196 to 1,807 s each on 16 vCPUs (AMD EPYC, Intel Xeon).", "a search for a fragment's poses with the learned potential PET-MAD (147 atoms): 2,318 s on 16 vCPUs (AMD EPYC).", "a search for a step's saddles with the learned potential PET-MAD, 2 runs (147 to 189 atoms): 2,442 to 3,023 s each on 16 vCPUs (AMD EPYC, Intel Xeon).", "a search for a fragment's poses among spectators with the learned potential PET-MAD (189 atoms): 4,434 s on 16 vCPUs (Intel Xeon).", "rev-vdW-DF2 search for a saddle and its ends in our DFT code, with the learned potential PET-MAD choosing the steps (189 atoms): 5,795 s on 16 vCPUs (Intel Xeon).", "r²SCAN+rVV10 single point on a slab in our DFT code, with a search for lower electronic states, 2 runs (162 to 189 atoms): 352 to 373 s each on 16 vCPUs (AMD EPYC).", "optB88-vdW single point on a slab in our DFT code, with a search for lower electronic states, 2 runs (162 to 189 atoms): 160 to 440 s each on 16 vCPUs (AMD EPYC, Intel Xeon).", "RPBE single point on a slab in our DFT code, with a search for lower electronic states, 2 runs (162 to 189 atoms): 88 to 377 s each on 16 vCPUs (AMD EPYC, Intel Xeon).", "rev-vdW-DF2 force constants of an adsorbate by finite differences in our DFT code, 5 runs (189 atoms): 1,267 to 5,917 s each on 16 vCPUs (AMD EPYC, Intel Xeon)."]}